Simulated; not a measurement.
{"formula": "Na2PdF4", "space_group": "P2_1/c", "property": "Seebeck coefficient against doping and temperature", "of": {"carriers": "holes"}, "method": {"name": "Boltzmann equation at a constant relaxation time, on r²SCAN's bands with spin–orbit coupling", "program": "The DFT code and BoltzTraP2 26.3.1", "known_error": "In our only tests with gaps over 1 eV in r²SCAN, on three oxides and TiCoSb, whose gaps reach 2.2 eV, it fell short of all 14 measured coefficients, typically by a third. Our checks add no k-points between the lines that a note describes, so a value can occasionally be off by several times what they show, above all where many bands cross near an edge, as in a supercell."}, "notes": ["Each mass is that of one parabolic band with as many holes and the same conductivity or Seebeck coefficient.", "While one sign of carrier conducts, the coefficient depends on how the relaxation time changes with energy, and not on its length. The second set of values has scattering in proportion to the density of states, which in doped crystals missed measurements by more, nearly always falling short, and sometimes had the wrong sign.", "Doping only moves the Fermi level in the static crystal's bands, which is crude at 10²¹ per cm³. Phonon drag and polarons are left out, and whether the crystal can be so doped or so heated isn't calculated.", "The remaining notes are on the crystal's structure and ground state.", "In our tests on compounds of Rh, Ir, Pd, Pt or Au with oxygen or a halogen, the gap in r²SCAN was typically 30 to 50% narrower than HSE06's, which may itself be too wide."], "caution": "Some of these results are doubtful; see the notes after them.", "structure": {"cell": {"a": 3.396, "b": 5.581, "c": 9.929, "beta": 93.99}, "sites": [["Na", "4e", 0.2795, 0.0437, 0.3488], ["Pd", "2a", 0, 0, 0], ["F", "4e", 0.2153, 0.1942, 0.5738], ["F", "4e", 0.2166, 0.6796, 0.661]], "relaxed_in": "r²SCAN", "starting_structure": "a calculated one from the Materials Project"}, "values": {"net_doping_per_cm3": [1e+18, 1e+19, 1e+20, 1e+21], "seebeck_coefficient_microvolt_per_K": {"300 K": [743, 544, 346, 148], "600 K": [785, 587, 388, 185], "900 K": [802, 605, 406, 203]}, "seebeck_coefficient_with_scattering_by_density_of_states_microvolt_per_K": {"300 K": [746, 548, 352, 173], "600 K": [812, 614, 416, 215], "900 K": [829, 631, 432, 229]}, "seebeck_coefficient_by_axis_microvolt_per_K": {"best conducting": {"300 K": [746, 548, 349, 151], "600 K": [787, 588, 390, 187], "900 K": [804, 606, 407, 204]}, "second": {"300 K": [673, 475, 276, 68], "600 K": [709, 510, 311, 102], "900 K": [723, 529, 330, 122]}, "third": {"300 K": [689, 490, 291, 82], "600 K": [719, 520, 321, 111], "900 K": [552, 535, 338, 130]}}, "conductivity_over_relaxation_time_1e18_per_ohm_m_s": {"300 K": [0.01, 0.1, 1.0, 9.7], "600 K": [0.0094, 0.094, 0.93, 9.1], "900 K": [0.0089, 0.088, 0.88, 8.6]}, "conductivity_over_relaxation_time_by_axis_1e18_per_ohm_m_s": {"best conducting": {"300 K": [0.029, 0.29, 2.9, 28], "600 K": [0.027, 0.27, 2.7, 27], "900 K": [0.026, 0.26, 2.6, 25]}, "second": {"300 K": [0.0011, 0.011, 0.1, 0.67], "600 K": [0.00055, 0.0055, 0.053, 0.4], "900 K": [0.00036, 0.0036, 0.035, 0.28]}, "third": {"300 K": [0.00031, 0.0031, 0.031, 0.23], "600 K": [0.00018, 0.0018, 0.018, 0.14], "900 K": [0.00014, 0.0012, 0.012, 0.098]}}, "undoped_seebeck_coefficient_microvolt_per_K": {"900 K": 834}, "undoped_seebeck_coefficient_with_scattering_by_density_of_states_microvolt_per_K": {"900 K": 1021}, "undoped_seebeck_coefficient_by_axis_microvolt_per_K": {"best conducting": {"900 K": 1024}, "second": {"900 K": -992}, "third": {"900 K": null}}, "undoped_conductivity_over_relaxation_time_1e18_per_ohm_m_s": {"900 K": 0.00069}, "undoped_conductivity_over_relaxation_time_by_axis_1e18_per_ohm_m_s": {"best conducting": {"900 K": 0.0019}, "second": {"900 K": 0.00018}, "third": {"900 K": 3.7e-05}}, "undoped_carriers_of_each_sign_per_cm3": {"900 K": 7.1e+16}, "fermi_level_below_the_valence_band_top_eV": {"300 K": [-0.16, -0.1, -0.04, 0.03], "600 K": [-0.37, -0.25, -0.13, 0.0], "900 K": [-0.59, -0.41, -0.23, -0.03]}, "conductivity_mass_in_electron_masses": {"300 K": [2.8, 2.8, 2.8, 2.9], "600 K": [3.0, 3.0, 3.0, 3.1], "900 K": [3.2, 3.2, 3.2, 3.3]}, "seebeck_mass_in_electron_masses": {"300 K": [6.9, 6.9, 6.8, 6.0], "600 K": [4.8, 4.8, 4.7, 4.2], "900 K": [3.7, 3.7, 3.6, 3.3]}, "highest_power_factor_over_relaxation_time_1e10_W_per_m_K2_s": {"300 K": 22, "600 K": 31, "900 K": 35}, "doping_at_that_power_factor_per_cm3": {"300 K": 7e+20, "600 K": 1e+21, "900 K": 1e+21}, "seebeck_coefficient_at_that_power_factor_microvolt_per_K": {"300 K": 175, "600 K": 185, "900 K": 203}, "gap_of_these_bands_eV": 1.72}, "ground_state": {"method": "r²SCAN", "program": "dft", "energy_above_hull_meV_per_atom": 0, "magnetic_order": "none"}, "notes_on_the_results": {"notes": ["The bands have a gap of 1.72 eV, against a gap of 1.75 eV without spin–orbit coupling.", "Within 0.3 eV of their top, the valence bands have maxima at the zone-boundary point k = (0.5, 0, 0) (one valley) and at the zone-boundary point k = (0.5, 0.5, 0) (one valley, 0.03 eV lower). Here k is in the reciprocal axes of the conventional cell. Valleys with a barrier of under 15 meV between them count as one. Where two bands cross, the interpolation can make the crossing look like a valley.", "The sums count the calculated bands' states within 1.2 eV of the band edges, with BoltzTraP2's limit on the Fermi function's argument (fd._FD_XMAX) set to 60. For the second set, our script finds the mean squared velocity at each energy in bins of 0.005 meV, on up to eight randomly shifted k-meshes.", "BoltzTraP2 interpolated the bands from 471 k-points that symmetry leaves distinct, and misses further points near the edges by about 1 meV. The crystal's lattice planes lie up to 9.9 Å apart, so each k-point near a band edge was put on a line of 12 across the zone, at right angles to those planes. As a check, the sums were repeated with lines of half as many, and with a Fourier series that is smoother from one line to the next, each time with other random shifts. That changes the given tables of Seebeck coefficients and conductivities by 5% or less, with a coefficient's size taken as at least 86 μV/K and at most 500. Any that it changes by over 5%, or doesn't give, is null, as is an axis's coefficient wherever its conductivity is. So is any mass or power factor that rests on one, or itself changes by over 10%, or whose best doping isn't settled.", "The undoped values hang on the gap, and the coefficient above all on the assumption that electrons and holes have the same relaxation time. At 900 K they hold only for a perfect crystal, since a real one's defects can outnumber so few carriers. At 300 and 600 K so few carriers cross the gap that they aren't given.", "The values without an axis are for grains of all orientations side by side. In so low a symmetry the axes are the conductivity's principal ones, which are found anew at each doping and temperature. It can conduct under 5% as well along the second and along the third as it does at best, so the coefficient there is of little use.", "The highest power factor is sought among the dopings of 10¹⁷ to 10²¹ per cm³ that give the coefficient the carriers' own sign, and leave the Fermi level within 0.5 eV of the gap. At 600 and 900 K it is still rising at one of those limits."]}, "run_times": {"this_property": ["r²SCAN+SOC single point with band energies, 2 runs (14 atoms, 48 k-points): 37 s (bands at 154 k-points) and 41 s (bands at 66 k-points) on 16 vCPUs (Intel Xeon).", "r²SCAN+SOC single point with band energies, 2 runs (14 atoms, 48 k-points): 40 s (bands at 148 k-points) and 1.8 min (bands at 149 k-points) on 16 vCPUs (Intel Xeon).", "BoltzTraP2, band interpolation and Boltzmann transport, 3 runs (14 atoms, 10 bands): from 15 s to 17 s (both of those: 471 irreducible k-points) on 4 vCPUs (AMD EPYC), summing to 48 s.", "BoltzTraP2, band interpolation and search for valleys (14 atoms, 10 bands, 180 irreducible k-points): 2 s on 4 vCPUs (AMD EPYC).", "Together these used 63 vCPU-minutes."]}}